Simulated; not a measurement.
{"formula": "CrPuO3", "space_group": "Pnma", "property": "magnetic ground state among collinear orders", "method": {"name": "r²SCAN", "program": "dft", "known_error": "On compounds of Ce, Yb and the actinides in our tests, it told rightly whether a magnet has a net moment or is an antiferromagnet in 29 of 41, and gave moments to 30 of 43 that have no magnetic order."}, "notes": ["The moments are spins alone, and a site's is that within a sphere whose radius is about 0.4 of its atom's shortest bond.", "The values with spin–orbit coupling rest on a further run, with no atom moved and the spins started along c. All the others leave it out. A small change in an actinide's spin doesn't show that the coupling matters little.", "A partly filled 5f shell has several states in r²SCAN, and a calculation can end in one that is up to 0.1 eV per atom above the lowest, with another gap and another ranking of the magnetic orders.", "The moments on plutonium are the spins alone, without the orbital moment, which opposes the spin and is usually as large or larger. The real moments on plutonium, and their order, may be quite different, or they may vanish. With five 5f electrons plutonium's real moment is about 1 μB at most, and with six it is zero, so a larger spin here doesn't mean a larger real moment.", "The fillings of the 5f orbitals in these states weren't compared, so some of the difference between them may not be a coupling of the spins.", "r²SCAN puts the filled 5f levels of plutonium too high and the empty ones too low, so the real gap may be much wider than r²SCAN's, as it was by 1.5 to 2 eV in our tests of three dioxides.", "With spin–orbit coupling a gap in r²SCAN is usually too narrow, so it needn't be nearer the real one than the gap without."], "caution": "Some of these results are doubtful; see the notes after them.", "values": {"magnetic_order": "antiferromagnetic", "kind_of_order_is_decided_in_this_method": false, "net_moment_μB_per_formula_unit": 0.0, "site_moments_μB": {"Cr": [2.31, -2.31], "Pu": [4.4, -4.4]}, "with_spin_orbit": {"sizes_of_spin_moments_μB": {"Cr": 2.31, "Pu": 4.24}}, "without_it_on_the_same_k_points": {"sizes_of_spin_moments_μB": {"Cr": 2.31, "Pu": 4.4}}, "list_of_orders": [{"order": "spins opposed in half of the Cr–Pu pairs at 3.21 Å, none of the Pu–Pu pairs at 3.84 Å, all of the Cr–Cr pairs at 3.86 Å, none of the Pu–Pu pairs at 3.88 Å and none at 5.30 Å", "energy_meV_per_magnetic_atom": -53}, {"order": "the ground state's order (spins opposed in half of the Cr–Pu pairs at 3.21 Å, all of the Pu–Pu pairs at 3.84 Å, all of the Cr–Cr pairs at 3.86 Å, all of the Pu–Pu pairs at 3.88 Å and none at 5.30 Å)", "energy_meV_per_magnetic_atom": -53}, {"order": "spins opposed in half of the Cr–Pu pairs at 3.21 Å, all of the Pu–Pu pairs at 3.84 Å, all of the Cr–Cr pairs at 3.86 Å, half of the Pu–Pu pairs at 3.88 Å and all at 5.30 Å", "energy_meV_per_magnetic_atom": -53}, {"order": "Cr opposed to Pu (spins opposed in all of the Cr–Pu pairs at 3.21 Å, none of the Pu–Pu pairs at 3.84 Å, none of the Cr–Cr pairs at 3.86 Å, none of the Pu–Pu pairs at 3.88 Å and none at 5.30 Å)", "energy_meV_per_magnetic_atom": -41}, {"order": "parallel spins", "energy_meV_per_magnetic_atom": 0}]}, "structure": {"cell": {"a": 5.454, "b": 7.686, "c": 5.44}, "sites": [["Cr", "4a", 0, 0, 0], ["Pu", "4c", 0.0332, 0.25, 0.497], ["O", "4c", 0.4859, 0.25, 0.5702], ["O", "8d", 0.2019, 0.5345, 0.7019]], "relaxed_in": "r²SCAN", "starting_structure": "a calculated one from the Open Quantum Materials Database"}, "ground_state": {"method": "r²SCAN", "program": "dft", "energy_above_hull_meV_per_atom": 0}, "notes_on_the_results": {"notes": ["By their coarse meshes of k-points, the list's energies can be several meV off.", "In r²SCAN+U the crystal comes out ferrimagnetic instead.", "The magnetic order is undecided, since the lowest states are too close to rank with confidence. One of them has a net moment of 5.0 μB per formula unit, and the values are for another. Spins are opposed in half of the Cr–Pu pairs at 3.19 Å and in half at 3.32 Å. The spins form (110) layers 1.1 Å apart, two up and two down. The pairs that O bridges at over 140° are Cr–O–Cr at 3.85 Å (153 to 157°), all opposed; and Pu–O–Pu at 5.27 Å (161°) and 5.45 Å (163 to 169°), all parallel.", "This is the lowest state found from 38 collinear starts. The list's distances and energies, per Cr or Pu atom, are from rougher runs with fewer k-points, on the structure relaxed from parallel spins. With the two compared states relaxed and with the full k-points, this state lies 56 meV per Cr or Pu atom below parallel spins. The order that is lowest in the list ends 0.1 meV per Cr or Pu atom above this one. The gap depends on the order: in r²SCAN and on the same k-points, another state, with a net moment of 5.0 μB per formula unit, has a gap that is 0.30 eV narrower. The list leaves out further states, from −51 up.", "In its magnetic order, a distortion shifts atoms by up to 0.02 Å, which is averaged out in the structure that is given."]}}